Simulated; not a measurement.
{"formula": "PbBi4Te7", "space_group": "P-3m1", "property": "electronic permittivity and Born charges", "method": {"name": "HSE06 perturbation theory, with the ions held, on the structure from r²SCAN+rVV10", "program": "dft", "known_error": "In our tests of HSE06 on 19 crystals without moments, the electronic permittivity was typically 2% from the measured one, and at worst 35% too low."}, "notes": ["The structure's stability wasn't tested in HSE06.", "The remaining notes are on the crystal's structure and ground state.", "The ground state's two gaps alone don't show whether spin–orbit coupling has inverted the bands.", "Without spin–orbit coupling, the gap in r²SCAN+rVV10 of a compound of Pb, Bi or Po can be far wider than the real one, as it is in PbTe and Bi₂Te₃.", "With spin–orbit coupling a gap in r²SCAN+rVV10 is usually too narrow, unless the bands are inverted, so it needn't be nearer the real one than the gap without."], "caution": "Some of these results are doubtful; see the notes after them.", "values": {"electronic_permittivity": null, "refractive_index": null, "principal_refractive_indices": null, "birefringence": null, "reflectance_below_the_gap": null, "electronic_polarisability_Å3_per_formula_unit": null, "electronic_permittivity_tensor": null, "born_charges_e": null}, "structure": {"cell": {"a": 4.423, "c": 24.685}, "sites": [["Pb", "1a", 0, 0, 0], ["Bi", "2d", "1/3", "2/3", 0.1616], ["Bi", "2d", "1/3", "2/3", 0.4179], ["Te", "1b", 0, 0, 0.5], ["Te", "2c", 0, 0, 0.2299], ["Te", "2d", "1/3", "2/3", 0.651], ["Te", "2d", "1/3", "2/3", 0.9207]], "relaxed_in": "r²SCAN+rVV10", "starting_structure": "a calculated one from the Materials Project"}, "ground_state": {"method": "r²SCAN+rVV10", "program": "dft", "energy_above_hull_meV_per_atom": 1, "magnetic_order": "none"}, "notes_on_the_results": {"notes": ["Those differ slightly, which adds to the error of any difference between the runs, and can by itself fail a check.", "The numbers that follow are only as calculated, and are too unsure to count as results. The response to a field didn't converge with the k-points of our usual mesh, and no finer one was run.", "Electronic permittivity ε∞, with the ions held: 22.34 in the plane of a and b and 17.06 along c, with a mean of 20.58. Well below the gap and above the vibrations, the mean gives a refractive index of 4.537, and the birefringence is 0.596, with the lower index for a field along c.", "Born charges in e, as means over directions, with their range over an element's sites: Pb +5.20, Bi +6.19 to +6.20, Te −5.69 to −3.33.", "Where the gap without exact exchange is narrow or closed, as it is here, HSE06's electronic permittivity can be far off.", "Spin–orbit coupling more than halves the gap in r²SCAN+rVV10, so these values, which leave it out, may be far off."]}, "run_times": {"this_property": ["HSE06 single point (12 atoms, 25 k-points): 14 s on 16 vCPUs (AMD EPYC).", "HSE06 DFPT permittivity and Born charges with their ground state (12 atoms, 25 k-points): 9.0 min on 32 vCPUs (AMD EPYC).", "r²SCAN DFPT permittivity and Born charges with their ground state (12 atoms, 25 k-points): 63 s on 16 vCPUs (AMD EPYC).", "r²SCAN DFPT permittivity and Born charges with their ground state (12 atoms, 144 k-points, 288-point k-mesh for the density and further k-points of its own for the field's response): 2.4 min on 16 vCPUs (AMD EPYC).", "Together these used 5.8 vCPU-hours."]}}